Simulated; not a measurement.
{"formula": "Ca3Zn2Si2", "space_group": "C2/m", "property": "plasma frequency and Fermi velocity", "method": {"name": "r²SCAN", "program": "The DFT code and BoltzTraP2 26.3.1", "known_error": "In our tests on 28 metals, its plasma frequencies missed the measured ones by 13% in the median and were mostly too high, most of all in the magnets Fe and FeSn, at 1.7 and 2.6 times the measured."}, "notes": ["BoltzTraP2 interpolated the bands from 2620 irreducible k-points. The sums over the Fermi surface are at 300 K, without spin–orbit coupling. The plasma frequency is Drude's, unscreened. All electrons are taken to have one mean free path λ, which isn't calculated. Correlations that make electrons heavier are left out."], "values": {"plasma_frequency_eV": 3.24, "rms_fermi_velocity_1e5_m_per_s": 4.74, "resistivity_times_mean_free_path_1e-16_ohm_m2": 24.1, "lowest_plasma_frequency_eV": 1.93, "highest_plasma_frequency_eV": 4.02, "resistivity_times_mean_free_path_along_best_axis_1e-16_ohm_m2": 15.7, "resistivity_times_mean_free_path_along_worst_axis_1e-16_ohm_m2": 63.0}, "structure": {"cell": {"a": 10.718, "b": 4.508, "c": 7.016, "beta": 109.18}, "sites": [["Ca", "2a", 0, 0, 0], ["Ca", "4i", 0.1685, 0, 0.62], ["Zn", "4i", 0.3088, 0, 0.0676], ["Si", "4i", 0.4731, 0, 0.6613]], "relaxed_in": "r²SCAN", "starting_structure": "a calculated one from the Alexandria database"}, "ground_state": {"method": "r²SCAN", "program": "dft", "energy_above_hull_meV_per_atom": 71, "magnetic_order": "none"}, "notes_on_the_results": {"notes": ["The plasma frequency is 4.02 eV at 18° from [10−1], 3.42 along b and 1.93 at 6° from [101], with a root mean square of 3.24. On their own k-mesh, these sums have 0.41 states per eV and atom at the Fermi level.", "The resistivity times λ is 15.7 × 10⁻¹⁶ Ω m² at 18° from [10−1], 22.4 along b and 63.0 at 7° from [101], with a harmonic mean of 24.1."]}, "run_times": {"this_property": ["r²SCAN single point with band energies, 7 runs (7 atoms, 288 k-points): from 9 s (bands at 138 k-points) to 28 s (bands at 2,620 k-points) on 16 vCPUs (AMD EPYC), summing to 93 s.", "BoltzTraP2, band interpolation and Boltzmann transport, 4 runs (7 atoms, 4 bands): from 3 s (138 irreducible k-points) to 29 s (2,620 irreducible k-points) on 4 vCPUs (Intel Xeon), summing to 41 s.", "Together these used 28 vCPU-minutes."]}}